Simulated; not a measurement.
{"formula": "C18H14N8", "space_group": "P2_1/c", "property": "relaxed structure and formation energy", "method": {"name": "r²SCAN+rVV10", "program": "dft", "known_error": "On molecular and organic crystals with hydrogen in our tests, none with a Hubbard U, it put 14 formation energies 0.1 eV per atom below their measured enthalpies, and made volumes 5% too small, on average. Its competing phases and elements may have used any of our builds. Put on one zero, their energies agreed within 0.13 meV per atom in nine of ten, but about one magnetic run in fifty ended in another state."}, "notes": ["The hull is built from a list of measured and predicted phases of these elements, in the same method. Most of those were relaxed by a learned potential and then loosely by DFT, which in a few left the potential's cell as it was.", "The formation energy leaves out zero-point energy, which matters with so much hydrogen, and in our tests those of compounds rich in N–H bonds lay 0.06 to 0.19 eV per atom below their measured enthalpies.", "The cohesive energy is relative to free atoms, and not to free molecules.", "An organic compound can lie far above the hull and still keep, since its bonds change only over high barriers.", "The groups are judged by their atoms' distances, and leave out bonds to metals.", "A label such as C1 counts that element's sites, in the structure's order.", "The formation energy is relative to graphite, H₂ molecules and N₂ molecules.", "Our list of phases has no other structure of this formula, so none was compared."], "caution": "Some of these results are doubtful; see the notes after them.", "values": {"formation_energy_eV_per_atom": 0.053, "energy_above_hull_meV_per_atom": 234, "cohesive_energy_eV_per_atom": 5.19, "band_gap_eV": 0.27, "gap_is_direct": true, "least_direct_gap_eV": 0.27, "density_g_per_cm3": 1.47, "volume_Å3_per_atom": 9.66, "magnetic_order": "none", "covalent_groups_of_non_metals_per_formula_unit": {"C6H10N4": 1, "C12H4N4": 1}, "dimensions_of_bonding": 0, "is_polar": false, "nearest_neighbours_Å": {"H–N": 1.01, "C–H": 1.08, "C–N": 1.17, "C–C": 1.38}, "neighbours": {"C1, C8 and C9": "1 H at 1.08 to 1.09 Å and 2 C at 1.38 to 1.41 Å (C–C–C 121 to 122°)", "C2 and C3": "1 N at 1.33 to 1.34 Å and 2 C at 1.38 to 1.47 Å", "C4 and C5": "1 N at 1.17 Å and 1 C at 1.39 to 1.40 Å (N–C–C 179°)", "C6 and C7": "3 C at 1.39 to 1.45 Å", "H1, H6 and H7": "1 C at 1.08 to 1.09 Å", "H2 and H3": "1 N at 1.01 Å, facing 1 N at 2.03 to 2.05 Å (N–H···N 148 to 176°)", "H4 and H5": "1 N at 1.02 Å, facing 1 N at 1.84 to 1.96 Å (N–H···N 176 to 177°)", "N1 and N2": "2 H at 1.01 to 1.02 Å (115 to 116° apart) and 1 C at 1.33 to 1.34 Å", "N3 and N4": "1 C at 1.17 Å"}, "lowest_mixture_of_other_formulas": [{"formula": "C", "share_of_atoms": 0.388}, {"formula": "C3H6N6", "space_group": "P2_1/c", "share_of_atoms": 0.312, "formation_energy_eV_per_atom": -0.23}, {"formula": "NH3", "space_group": "P2_13", "share_of_atoms": 0.3, "formation_energy_eV_per_atom": -0.365, "structure_is_from": "the Materials Project"}], "energy_above_that_mixture_meV_per_atom": 234}, "structure": {"cell": {"a": 7.433, "b": 8.201, "c": 12.856, "beta": 99.66}, "sites": [["C", "4e", 0.0243, 0.0998, 0.414], ["C", "4e", 0.0495, 0.6683, 0.0042], ["C", "4e", 0.0743, 0.5644, 0.9146], ["C", "4e", 0.2871, 0.2001, 0.1676], ["C", "4e", 0.3054, 0.0463, 0.7539], ["C", "4e", 0.342, 0.1379, 0.6683], ["C", "4e", 0.4245, 0.0687, 0.5842], ["C", "4e", 0.4572, 0.1651, 0.4985], ["C", "4e", 0.4692, 0.5982, 0.0832], ["H", "4e", 0.0451, 0.1752, 0.3477], ["H", "4e", 0.1032, 0.6053, 0.5698], ["H", "4e", 0.1595, 0.625, 0.4471], ["H", "4e", 0.1757, 0.5561, 0.7766], ["H", "4e", 0.191, 0.7456, 0.8365], ["H", "4e", 0.4246, 0.2058, 0.9967], ["H", "4e", 0.4437, 0.6761, 0.1475], ["N", "4e", 0.0974, 0.6747, 0.504], ["N", "4e", 0.147, 0.6283, 0.8363], ["N", "4e", 0.2373, 0.0652, 0.1674], ["N", "4e", 0.2714, 0.5285, 0.3252]], "relaxed_in": "r²SCAN+rVV10", "before_relaxation": {"source": "a measured one from the Crystallography Open Database", "space_group": "P2_1/c", "cell": {"a": 7.577, "b": 8.373, "c": 12.906, "beta": 97.27}, "sites": [["C", "4e", 0.029, 0.094, 0.4147], ["C", "4e", 0.0467, 0.6648, 0.0054], ["C", "4e", 0.0768, 0.5659, 0.9162], ["C", "4e", 0.2856, 0.1989, 0.1643], ["C", "4e", 0.2957, 0.0514, 0.7524], ["C", "4e", 0.3351, 0.1398, 0.6647], ["C", "4e", 0.4198, 0.0688, 0.5826], ["C", "4e", 0.4571, 0.1611, 0.4958], ["C", "4e", 0.4646, 0.5937, 0.0833], ["H", "4e", 0.0489, 0.1558, 0.3574], ["H", "4e", 0.085, 0.625, 0.562], ["H", "4e", 0.144, 0.643, 0.454], ["H", "4e", 0.179, 0.571, 0.788], ["H", "4e", 0.18, 0.737, 0.838], ["H", "4e", 0.4278, 0.231, 0.9927], ["H", "4e", 0.4404, 0.6571, 0.1389], ["N", "4e", 0.0916, 0.6797, 0.5064], ["N", "4e", 0.1526, 0.6313, 0.8387], ["N", "4e", 0.2436, 0.0672, 0.1653], ["N", "4e", 0.2627, 0.5205, 0.323]]}}, "measured": ["Measured at an unlisted temperature: a = 7.577 Å, b = 8.373 Å, c = 12.906 Å and β = 97.27° (Hudson and Robson, Crystal Growth & Design, 2009; COD 4509409). The relaxed volume is 4.9% smaller. In the measured cell, the relaxed fractional coordinates put every atom but H within 0.10 Å of its measured place, and every H within 0.23 Å. A measured place of H is often rough, above all where it was found with X-rays, which hardly see H and put it too near the atom that it is bonded to."], "notes_on_the_results": {"notes": ["DFT reaches this structure both by itself and after a learned potential has taken the relaxation's first steps. No distortion of lower symmetry was looked for, except any that an order of spins or orbitals brings, so the crystal may be unstable against one.", "With a gap as narrow as this crystal's, r²SCAN+rVV10 can put the wrong valley lowest, as it does in Ge.", "The strongest bonds, judged by their lengths, form separate C₆H₁₀N₄ and C₁₂H₄N₄ groups, and the shortest contact between those is H–N at 1.84 Å. Between atoms other than H it is N–N at 2.86 Å.", "No moments survive from a start with parallel spins.", "The band gap is direct, at the zone-boundary point k = (0.5, 0, 0). Here k is in the reciprocal axes of the conventional cell.", "In r²SCAN+rVV10, a gap as narrow as this crystal's is often half the real one, or less."]}, "run_times": {"relaxation_and_ground_state": ["The learned potential PET-MAD, first guess at the structure, which DFT may not use (80 atoms): 55 s on 4 vCPUs (AMD EPYC).", "r²SCAN+rVV10 single point, 4 runs (80 atoms): from 11 s (16 k-points, light settings) to 18 s (12 k-points, spin-polarised) on 16 vCPUs (Intel Xeon), summing to 58 s.", "r²SCAN+rVV10 relaxation, 5 runs (80 atoms): from 8 s (12 k-points, 5 steps) to 52 s (24 k-points, 13 steps) on 16 vCPUs, summing to 2.1 min.", "r²SCAN+rVV10 single point with band energies, 3 runs (80 atoms, 36 k-points): from 10 s (bands at 17 k-points) to 21 s (bands at 77 k-points) on 16 vCPUs (AMD EPYC), summing to 47 s.", "Together these used 66 vCPU-minutes."]}}